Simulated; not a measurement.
{"formula": "Y2CuAu4Al3", "space_group": "P-4m2", "property": "relaxed structure and formation energy", "method": {"name": "r²SCAN", "program": "our DFT code", "known_error": "On alloys and other crystals with few anions or none in our tests, it missed measured formation enthalpies by 0.05 eV per atom and volumes by 1.5% on average. Its competing phases and elements may have used any of our builds. Put on one zero, their energies agreed within 0.13 meV per atom in nine of ten, but about one magnetic run in fifty ended in another state."}, "notes": ["A learned potential took the relaxation's first steps, and DFT finished it. No distortion of lower symmetry was looked for, except any that an order of spins or orbitals brings, so the crystal may be unstable against one.", "The values with spin–orbit coupling rest on a further run, with no atom moved. All the others leave it out. In our tests on six compounds, our DFT code and VASP differed by 0.01 eV per atom on average in the coupling's effect on the formation energy.", "The hull is built from a list of measured and predicted phases of these elements, in the same method. Most of those were relaxed by a learned potential and then loosely by DFT, which in a few left the potential's cell as it was.", "In our tests the cohesive energies of 22 transition metals missed by 0.4 eV per atom on average, and a compound carries its elements' errors in proportion.", "The states at the Fermi level are averaged over about 0.1 eV.", "A label such as Au1 counts that element's sites, in the structure's order.", "The formation energy is relative to hcp Y (ferromagnetic in r²SCAN, unlike the real metal; the moments lower that metal by about 40 meV per Y atom), fcc Cu, fcc Au and fcc Al.", "Our list of phases has no other structure of this formula, so none was compared."], "values": {"formation_energy_eV_per_atom": -0.665, "energy_above_hull_meV_per_atom": 70, "cohesive_energy_eV_per_atom": 4.32, "band_gap_eV": 0.0, "states_at_fermi_level_per_eV_per_atom": 0.53, "unenhanced_sommerfeld_coefficient_mJ_per_K2_per_mol_of_atoms": 1.25, "density_g_per_cm3": 9.58, "volume_Å3_per_atom": 19.25, "magnetic_order": "none", "formation_energy_with_spin_orbit_eV_per_atom": -0.697, "band_gap_with_spin_orbit_eV": 0.0, "states_at_fermi_level_with_spin_orbit_per_eV_per_atom": 0.55, "dimensions_of_bonding": 3, "is_polar": false, "nearest_neighbours_Å": {"Au–Al": 2.44, "Cu–Au": 2.56, "Y–Au": 3.24}, "neighbours": {"Y": "8 Au (4 at 3.24 and 4 at 3.43 Å), 6 Al (4 at 3.30 and 2 at 3.34 Å) and 2 Cu at 3.34 Å", "Cu": "4 Au at 2.56 Å, 4 Al at 3.03 Å and 4 Y at 3.34 Å [distorted cuboctahedron]", "Au1 and Au2": "4 Al at 2.55 Å, 4 Au at 3.03 Å and 4 Y at 3.43 Å [distorted cuboctahedron]", "Au3": "3 Al (1 at 2.44 and 2 at 2.56 Å), 2 Cu at 2.56 Å and 4 Y at 3.24 Å", "Al1": "4 Au at 2.56 Å, 4 Cu at 3.03 Å and 4 Y at 3.34 Å [distorted cuboctahedron]", "Al2": "5 Au (1 at 2.44 and 4 at 2.55 Å) and 4 Y at 3.30 Å"}, "lowest_mixture_of_other_formulas": [{"formula": "YAu2Al2", "space_group": "P4/nmm", "share_of_atoms": 0.639, "formation_energy_eV_per_atom": -0.786, "structure_is_by_analogy": true}, {"formula": "YAu2", "space_group": "I4/mmm", "share_of_atoms": 0.217, "formation_energy_eV_per_atom": -0.919, "structure_is_from": "the Materials Project"}, {"formula": "Cu9Al4", "space_group": "P-43m", "share_of_atoms": 0.144, "formation_energy_eV_per_atom": -0.23, "structure_is_from": "the Materials Project"}], "energy_above_that_mixture_meV_per_atom": 70}, "structure": {"cell": {"a": 4.289, "c": 10.464}, "sites": [["Y", "2g", 0, 0.5, 0.2442], ["Cu", "1a", 0, 0, 0], ["Au", "1c", 0.5, 0.5, 0.5], ["Au", "1d", 0, 0, 0.5], ["Au", "2g", 0, 0.5, 0.8657], ["Al", "1b", 0.5, 0.5, 0], ["Al", "2g", 0, 0.5, 0.6325]], "relaxed_in": "r²SCAN", "before_relaxation": {"source": "a calculated one from the Alexandria database", "space_group": "P-4m2", "cell": {"a": 4.304, "c": 10.666}, "sites": [["Y", "2g", 0, 0.5, 0.2455], ["Cu", "1a", 0, 0, 0], ["Au", "1c", 0.5, 0.5, 0.5], ["Au", "1d", 0, 0, 0.5], ["Au", "2g", 0, 0.5, 0.8627], ["Al", "1b", 0.5, 0.5, 0], ["Al", "2g", 0, 0.5, 0.6318]]}}, "notes_on_the_results": {"notes": ["No lower state came from starting with parallel or opposed spins."]}, "run_times": {"relaxation_and_ground_state": ["The learned potential PET-MAD, first guess at the structure, which DFT may not use (10 atoms): 15 s on 4 vCPUs (Intel Xeon).", "Our DFT code, r²SCAN single point, 8 runs (10 atoms): from 11 s (196 k-points, light settings) to 31 s (192 k-points, spin-polarised, light settings) on 4 vCPUs (AMD EPYC), summing to 2.5 min.", "Our DFT code, r²SCAN single point, 4 runs (20 atoms, spin-polarised, light settings): from 18 s (96 k-points) to 23 s (98 k-points) on 16 vCPUs (AMD EPYC), summing to 82 s.", "Our DFT code, r²SCAN relaxation (10 atoms, 196 k-points, 5 steps): 26 s on 4 vCPUs (AMD EPYC).", "Our DFT code, r²SCAN single point with band energies (10 atoms, 256 k-points, bands at 115 k-points): 15 s on 16 vCPUs (Intel Xeon).", "Our DFT code, r²SCAN single point with density of states (10 atoms, 147 k-points, 1,176-point k-mesh for the density of states): 12 s on 16 vCPUs (AMD EPYC).", "Our DFT code, r²SCAN+SOC single point with density of states (10 atoms, 147 k-points, 1,176-point k-mesh for the density of states): 22 s on 16 vCPUs (AMD EPYC).", "Together these used 48 vCPU-minutes."]}}